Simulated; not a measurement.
{"formula": "Sr2CuSbS5", "space_group": "Cmc2_1", "property": "elastic stiffness", "method": {"name": "r²SCAN, from the stresses under strains of about 1% with the atoms relaxed, at 0 K", "program": "dft", "known_error": "In our tests of r²SCAN on semiconductors and insulators without moments, the bulk modulus was typically 6% from the measured one (167 crystals), and the shear modulus 4%, mostly too high (57). The strained cells have tetrahedra with Blöchl's correction."}, "notes": ["The constants are the independent ones, in Voigt's notation, with x along a and y in the plane of a and b.", "The first three moduli are a polycrystal's, as Hill's means of Reuss's and Voigt's bounds, and they give the sound speeds and the Debye temperature. The hydrostatic bulk modulus is a single crystal's, in the limit of zero pressure. The minimum conductivity is Cahill's estimate of what vibrations alone would carry in the same solid fully disordered, at high temperature, and isn't the crystal's.", "An elastically stable crystal can still have unstable vibrations.", "The values leave out spin–orbit coupling.", "The remaining notes are on the crystal's structure and ground state.", "r²SCAN puts Cu's and Ag's filled d levels too high, so such a compound's gap is typically 0.6 to 1.1 eV too narrow, and can close."], "structure": {"cell": {"a": 4.002, "b": 18.29, "c": 11.365}, "sites": [["Sr", "4a", 0, 0.1135, 0], ["Sr", "4a", 0, 0.1138, 0.408], ["Cu", "4a", 0, 0.4466, 0.143], ["Sb", "4a", 0, 0.2232, 0.7081], ["S", "4a", 0, 0.0825, 0.7072], ["S", "4a", 0, 0.279, 0.0551], ["S", "4a", 0, 0.2795, 0.3595], ["S", "4a", 0, 0.3594, 0.7054], ["S", "4a", 0, 0.4988, 0.9651]], "relaxed_in": "r²SCAN", "starting_structure": "a calculated one from the Alexandria database"}, "values": {"bulk_modulus_GPa": 46.9, "shear_modulus_GPa": 22.3, "young_modulus_GPa": 57.8, "poisson_ratio": 0.29, "elastically_stable": true, "elastic_constants_GPa": {"C11": 129, "C12": 28.3, "C13": 36.3, "C22": 59.6, "C23": 36.8, "C33": 52.5, "C44": 20.7, "C55": 28.9, "C66": 29.0}, "density_g_per_cm3": 4.16, "hydrostatic_bulk_modulus_GPa": 44.5, "bulk_modulus_bounds_GPa": [44.5, 49.4], "shear_modulus_bounds_GPa": [19.5, 25.1], "universal_anisotropy_index": 1.5, "bulk_over_shear_modulus": 2.1, "young_moduli_along_x_y_z_GPa": [104, 33.7, 26.7], "linear_compressibilities_along_x_y_z_per_TPa": [2.73, 8.62, 11.1], "longitudinal_sound_speed_km_per_s": 4.29, "transverse_sound_speed_km_per_s": 2.32, "mean_sound_speed_km_per_s": 2.59, "debye_temperature_K": 270, "minimum_lattice_thermal_conductivity_W_per_m_K": 0.61}, "ground_state": {"method": "r²SCAN", "program": "dft", "energy_above_hull_meV_per_atom": 88, "magnetic_order": "none"}, "run_times": {"this_property": ["r²SCAN relaxation in a fixed cell for the elastic constants, 7 runs (18 atoms, 1,536 k-points): from 2.7 min (6 steps) to 5.0 min (3 steps) on 16 vCPUs, summing to 28 min.", "r²SCAN single point for the elastic constants (18 atoms, 1,536 k-points): 79 s on 16 vCPUs (AMD EPYC).", "Together these used 7.8 vCPU-hours."]}}